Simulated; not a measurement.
{"formula": "SrAgAu2Al", "space_group": "I-4m2", "property": "plasma frequency and Fermi velocity", "method": {"name": "r²SCAN", "program": "The DFT code and BoltzTraP2 26.3.1", "known_error": "In our tests on 28 metals, its plasma frequencies missed the measured ones by 13% in the median and were mostly too high, most of all in the magnets Fe and FeSn, at 1.7 and 2.6 times the measured."}, "notes": ["BoltzTraP2 interpolated the bands from 180 irreducible k-points. The sums over the Fermi surface are at 300 K, without spin–orbit coupling. The plasma frequency is Drude's, unscreened. All electrons are taken to have one mean free path λ, which isn't calculated. Correlations that make electrons heavier are left out."], "values": {"plasma_frequency_eV": 5.52, "rms_fermi_velocity_1e5_m_per_s": 9.05, "resistivity_times_mean_free_path_1e-16_ohm_m2": 15.0, "lowest_plasma_frequency_eV": 4.66, "highest_plasma_frequency_eV": 5.9, "resistivity_times_mean_free_path_along_best_axis_1e-16_ohm_m2": 13.0, "resistivity_times_mean_free_path_along_worst_axis_1e-16_ohm_m2": 21.7}, "structure": {"cell": {"a": 4.25, "c": 12.307}, "sites": [["Sr", "2a", 0, 0, 0], ["Ag", "2c", 0, 0.5, 0.25], ["Au", "4e", 0, 0, 0.3872], ["Al", "2d", 0, 0.5, 0.75]], "relaxed_in": "r²SCAN", "starting_structure": "a calculated one from the Alexandria database"}, "ground_state": {"method": "r²SCAN", "program": "dft", "energy_above_hull_meV_per_atom": 94, "magnetic_order": "none"}, "notes_on_the_results": {"notes": ["The plasma frequency is 5.90 eV in the ab plane and 4.66 along c, with a root mean square of 5.52. On their own k-mesh, these sums have 0.32 states per eV and atom at the Fermi level.", "The resistivity times λ is 13.0 × 10⁻¹⁶ Ω m² in the ab plane and 21.7 along c, with a harmonic mean of 15.0."]}, "run_times": {"this_property": ["r²SCAN single point with band energies, 3 runs (5 atoms, 400 k-points): from 20 s (bands at 87 k-points) to 62 s (bands at 320 k-points) on 4 vCPUs (Intel Xeon), summing to 1.9 min.", "BoltzTraP2, band interpolation and Boltzmann transport, 2 runs (5 atoms, 5 bands): 8 s (87 irreducible k-points) and 8 s (180 irreducible k-points) on 4 vCPUs (AMD EPYC).", "Together these used 8.5 vCPU-minutes."]}}